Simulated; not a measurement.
{"formula": "C7H8N2", "space_group": "I-4", "property": "band gap", "method": {"name": "HSE06, without phonons or spin–orbit coupling, but for the values that name the coupling", "program": "dft", "known_error": "In our tests on crystals of molecules or rare-gas atoms, HSE06's gap was 2 to 4.6 eV narrower than our G₀W₀'s and 3.8 narrower than one measured band gap, though 0.3 above one edge of absorption."}, "notes": ["HSE06's band edges were sought on its k-mesh, at points where the ground state's bands lie at or near their edges, and where its own levels pointed to a narrower gap. So a place that symmetry doesn't fix is usually taken from those bands, and is only rough.", "Coordinates of k are in the reciprocal axes of the conventional cell."], "values": {"band_gap_eV": 4.62, "gap_type": "indirect, but nearly direct", "valence_top_at": "zone-boundary point k = (1, 0, 0)", "conduction_bottom_at": "near k = (1, 0, 0.4)", "least_direct_gap_eV": 4.63, "least_direct_gap_at": "zone-boundary point k = (1, 0, 0)", "band_gap_with_spin_orbit_eV": 4.62}, "structure": {"cell": {"a": 15.231, "c": 5.197}, "sites": [["C", "8g", 0.0868, 0.2102, 0.1549], ["C", "8g", 0.0817, 0.8567, 0.6305], ["C", "8g", 0.0975, 0.1198, 0.1665], ["C", "8g", 0.1151, 0.3608, 0.3213], ["C", "8g", 0.1221, 0.264, 0.3464], ["C", "8g", 0.1348, 0.8221, 0.4378], ["C", "8g", 0.1674, 0.2254, 0.5513], ["H", "8g", 0.0111, 0.848, 0.6212], ["H", "8g", 0.0241, 0.6247, 0.9813], ["H", "8g", 0.0396, 0.596, 0.3949], ["H", "8g", 0.0518, 0.24, -0.004], ["H", "8g", 0.0711, 0.0791, 0.0139], ["H", "8g", 0.1166, 0.6269, 0.7837], ["H", "8g", 0.1057, 0.7865, 0.2789], ["H", "8g", 0.1966, 0.266, 0.6999], ["N", "8g", 0.0909, 0.6283, 0.965], ["N", "8g", 0.0986, 0.3935, 0.0944]], "relaxed_in": "r²SCAN+rVV10", "starting_structure": "a measured one from the Crystallography Open Database"}, "ground_state": {"method": "r²SCAN+rVV10", "program": "dft", "energy_above_hull_meV_per_atom": 145, "band_gap_eV": 3.71, "magnetic_order": "none"}, "notes_on_the_results": {"notes": ["Spin–orbit coupling doesn't change the gap in r²SCAN on this structure, and so is taken not to change HSE06's.", "The remaining notes are on the crystal's structure and ground state.", "Its volume ends 8% smaller than in the measured structure from which it began. The calculation leaves out thermal and zero-point expansion."]}, "run_times": {"this_property": ["HSE06 single point with band energies (68 atoms, 24 k-points, bands at 3 k-points): 46 s on 32 vCPUs (Intel Xeon).", "r²SCAN single point, 2 runs (68 atoms): 10 s (24 k-points) and 18 s (81 k-points) on 16 vCPUs (Intel Xeon).", "r²SCAN single point with band energies, 2 runs (68 atoms, 24 k-points): 19 s (bands at 24 k-points) and 21 s (bands at 26 k-points) on 16 vCPUs (Intel Xeon).", "r²SCAN+SOC single point with band energies (68 atoms, 24 k-points, with a search for the band edges over many further k-points): 2.1 min on 16 vCPUs (Intel Xeon).", "Together these used 76 vCPU-minutes.", "Of these, the runs added for a study of the band edges with spin–orbit coupling (methods run: r²SCAN, r²SCAN+SOC) used 51 vCPU-minutes.", "A calculation may also rest on runs that weren't added for it."]}}